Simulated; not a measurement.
{"formula": "K2Zn3S4", "space_group": "Ibam", "property": "electric field gradients and quadrupole couplings", "method": {"name": "r²SCAN", "program": "dft", "known_error": "In our tests on 74 crystals, 83 quadrupole couplings of various elements lay typically 10% from the measured ones, and within 25% four times in five, though small ones can be far off."}, "notes": ["The gradients are for atoms at rest. Vzz is the tensor's principal value of largest size. A coupling is the size of eQVzz/h, for the isotope's tabulated quadrupole moment Q (Stone, IAEA, INDC(NDS)-0833, 2021). A site's number counts its element's sites in the structure's order.", "The remaining notes are on the crystal's structure and ground state.", "The gap in r²SCAN is typically 20 to 30% too narrow, by our tests."], "caution": "Some of these results are doubtful; see the notes after them.", "values": {"sites": {"K": {"Vzz_1e21_V_per_m2": 0.64, "asymmetry": 0.37, "isotope": "39K", "quadrupole_coupling_size_MHz": 0.936, "highest_NQR_line_MHz": 0.478}, "Zn1": {"Vzz_1e21_V_per_m2": -0.62, "asymmetry": 0.13, "Vzz_axis": "along b", "isotope": "67Zn", "quadrupole_coupling_size_MHz": 1.83, "highest_NQR_line_MHz": 0.547}, "Zn2": {"Vzz_1e21_V_per_m2": -4.43, "asymmetry": 0.44, "Vzz_axis": "at 26° to its shortest bond (to S)", "isotope": "67Zn", "quadrupole_coupling_size_MHz": 13.1, "highest_NQR_line_MHz": 3.78}, "S": {"Vzz_1e21_V_per_m2": -3.48, "asymmetry": 0.93, "isotope": "33S", "quadrupole_coupling_size_MHz": 5.84, "highest_NQR_line_MHz": 3.31}}}, "structure": {"cell": {"a": 5.693, "b": 10.884, "c": 13.232}, "sites": [["K", "8j", 0.2359, 0.3776, 0], ["Zn", "4a", 0, 0, 0.25], ["Zn", "8g", 0, 0.2765, 0.25], ["S", "16k", 0.2233, 0.1319, 0.1472]], "relaxed_in": "r²SCAN", "starting_structure": "a calculated one from the Materials Project"}, "ground_state": {"method": "r²SCAN", "program": "dft", "energy_above_hull_meV_per_atom": 0, "magnetic_order": "none"}, "notes_on_the_results": {"notes": ["Where the asymmetry is near 1, Vzz's sign and axis say little."]}, "run_times": {"this_property": ["r²SCAN single point with electric field gradients (18 atoms, 135 k-points): 11 s on 16 vCPUs (Intel Xeon)."]}}